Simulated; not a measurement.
{"formula": "LaY3O6", "space_group": "C2", "property": "point defect", "of": {"defect": "Y vacancy", "site": ["Y", "4c", 0.2487, 0.0262, 0.5339]}, "method": {"name": "HSE06 supercell at one k-point, with the atoms held where r²SCAN left them after a search in PBEsol, and corrected for its size", "program": "VASP 6.6.1, with our DFT code for the band gap and the permittivities, and pydefect 0.10.1 for the correction", "known_error": "This sort of defect wasn't checked systematically, but donors' levels deeper than 0.1 eV were 0.3 eV from measured ones on average, and anion vacancies' 0.5 eV; it binds localised holes less deeply than our study in r²SCAN, by up to 2 eV in the widest gaps."}, "notes": ["Each charge's spin was chosen at a k-point that splits degenerate levels, and in PBEsol unless another came close there, so a higher one may be the true one. Only the nearest neighbours are listed, so longer bonds may be left out.", "The remaining notes are on the crystal's structure and ground state.", "The gap in r²SCAN is typically 20 to 30% too narrow, by our tests."], "caution": "Some of these results are doubtful; see the notes after them.", "values": {"host_band_gap_eV": 5.19, "stable_charges": null, "transition_levels": [{"charges": "+3/+2", "above_valence_band_eV": 0.75, "below_conduction_band_eV": 4.44}, {"charges": "+2/0", "above_valence_band_eV": null, "below_conduction_band_eV": null}, {"charges": "0/-3", "above_valence_band_eV": null, "below_conduction_band_eV": null}]}, "structure": {"cell": {"a": 15.293, "b": 10.789, "c": 10.785, "beta": 134.85}, "sites": [["La", "2a", 0, 0, 0], ["La", "2a", 0, 0.4939, 0], ["La", "4c", 0.03, 0.7764, 0.2831], ["Y", "2b", 0, 0.0609, 0.5], ["Y", "2b", 0, 0.5543, 0.5], ["Y", "4c", 0.0344, 0.2758, 0.7812], ["Y", "4c", 0.2415, 0.2789, 0.7386], ["Y", "4c", 0.2485, 0.5261, 0.9667], ["Y", "4c", 0.2487, 0.0262, 0.5339], ["Y", "4c", 0.2497, 0.2742, 0.249], ["O", "4c", 0.1056, 0.4049, 0.7045], ["O", "4c", 0.114, 0.1517, 0.0087], ["O", "4c", 0.1152, 0.1755, 0.4747], ["O", "4c", 0.1156, 0.9096, 0.5266], ["O", "4c", 0.1232, 0.3699, 0.2684], ["O", "4c", 0.1227, 0.6482, 0.2189], ["O", "4c", 0.123, 0.6698, 0.7568], ["O", "4c", 0.1317, 0.8761, 0.993], ["O", "4c", 0.1519, 0.1361, 0.7811], ["O", "4c", 0.1534, 0.6302, 0.5256], ["O", "4c", 0.1565, 0.4112, 0.0219], ["O", "4c", 0.1591, 0.9171, 0.2917]], "relaxed_in": "r²SCAN", "starting_structure": "a guess, made by putting other elements into another crystal's structure, and relaxing or resizing it with learned potentials"}, "ground_state": {"method": "r²SCAN", "program": "our DFT code", "energy_above_hull_meV_per_atom": 22, "magnetic_order": "none"}, "notes_on_the_results": {"notes": ["Charges from +3 to −3 were calculated, in a supercell of 80 atoms whose images lie 10.8 Å apart. There, at one mean-value k-point, away from Γ, VASP relaxed 70 defect structures with PBEsol, and then, with r²SCAN, the best at each charge that the defect held. A relaxation stops, often at its first step in the second functional, once it is predicted to gain under 4 meV more in the first or 8 meV in the second, and that gain is counted. One that runs out of steps may have up to 50 meV left. The size correction (after Kumagai and Oba) uses a static permittivity of 14.0 to 14.2 by axis. Of three sites it is on the one that is lowest at a charge of −3, by 0.04 and 0.54 eV in PBEsol. Its other charges were started only there, and on another site its levels may differ. Of the seven sites that Y has, only three were calculated.", "VASP then ran HSE06 on seven of the defect's structures and on the perfect cell, with the atoms held. Those are the states that were stable in r²SCAN or might become so, and the hybrid hasn't tested any other charge. The valence-band top is the perfect cell's highest level, moved by r²SCAN's step from its k-point to the true top, and the gap of 5.2 eV is HSE06's by our DFT code.", "The study in r²SCAN has these doubts. The closed shell at a charge of −1 came out unstable beside a stable open one, from whose structure it wasn't started. So a lower form or spin of it may have been missed, and its energy and levels aren't settled. There is only a bound on the energy at a charge of +1, so the levels on either side aren't settled. By this method a hole also traps itself in the perfect crystal, by 0.58 eV, so no more than the rest of its depth binds it to the defect. The hybrid ran only on its structures, so a level beside a charge of −1 isn't settled here either.", "As the Fermi level rises through the gap, the defect's charge seems to go from +3 to +2, then 0, then −3. (+3/+2) lies 0.75 eV above the valence-band top and 4.44 eV below the conduction-band bottom. (+2/0) isn't settled: at a charge of +1, a further electron may well be held like the one before it, but this method can't show by how much. Whatever that state's energy, the charges +2 and 0 cross 0.77 eV above the valence-band top and 4.42 eV below the conduction-band bottom. The charge of 0 may not be stable at all, since the state at a charge of +1 may lie lower. (0/−3) isn't settled, and came out 1.71 eV above the valence-band top and 3.48 eV below the conduction-band bottom. It takes more than one electron at once (negative U), and there the charge −1 lies 0.18 eV higher and −2 lies 0.26 eV higher.", "Counting from the valence-band top, the study from r²SCAN's energies, in the same gap, has (+3/+2) at 0.71 eV; (+2/0) unsettled at 0.77 eV; (0/−2) at 1.62 eV; (−2/−3) at 1.70 eV. That study's energy at a charge of −2 isn't plain r²SCAN's, whose self-interaction tends to spread a carrier. The trapped hole's energy is taken from its orbital, as calculated in the same structure without that carrier. Not all of that study's levels are settled.", "At a charge of −3, its 6 nearest O (at first 2.24 to 2.35 Å away) move by 0.2 to 0.5 Å outwards. At a charge of 0, with one unpaired electron and 93% of the atoms' spin on two O, one O atom nearby moves 1.1 Å, and then has 1 O at 1.36 Å, while one other O atom moves 0.7 Å. At a charge of +2, with one unpaired electron and 92% of the atoms' spin on two O, one O atom nearby moves 1.2 Å, and then has 1 O at 1.51 Å, while 2 other O atoms move 0.7 to 1.1 Å, and 4 atoms have between them formed 2 O–O bonds of 1.36 to 1.51 Å. At a charge of +3, with two unpaired electrons and 93% of the atoms' spin on four O, one O atom nearby moves 1.3 Å, and then has 1 O at 1.35 Å, while 2 other O atoms move 0.7 to 1.1 Å, and 4 atoms have between them formed 2 O–O bonds of 1.35 Å.", "At a charge of +2, HSE06 leaves a force of 1.8 eV/Å, net of any in the perfect cell, on an atom, so that state might gain up to some tenths of an eV by relaxing. With self-interaction taken out, the study in r²SCAN traps a hole 1.70 eV from the valence-band top, at a charge of −2. Methods can differ by half an eV or more on such a carrier, even on one structure.", "At a charge of +1 at least one starting structure didn't settle, or rearranged the whole cell, and is left out. At a charge of −1 or above, the vacancy's holes can bond the anions around it in many ways. So further starting structures brought those anions together, or moved one towards the empty site. The most promising new structures, if any, were also relaxed in r²SCAN, and count where it finds them clearly lower. A still lower one isn't ruled out. Much of the conduction-band bottom lies on La, whose 4f levels r²SCAN misplaces, so the defect's levels are less sure than usual.", "In the study in r²SCAN, the last hole at a charge of +3 is bound hardly more deeply, if at all, than one that traps itself in the perfect crystal, which gains 0.58 eV with its self-interaction avoided. So it may belong or pass to the host, and that charge may not be stable. HSE06 often makes so wide a gap too narrow, by a few tenths of an eV or, in the widest, by over 2 eV, so levels may lie further from one edge or both than is given, and one just inside the true gap may be missed."]}, "run_times": {"this_property": ["Our DFT code, r²SCAN single point (40 atoms, 24 k-points): 25 s on 16 vCPUs (Intel Xeon).", "Our DFT code, HSE06 single point with band energies (40 atoms, 2×2×2 k-mesh, bands at 1 k-point): 6.3 min on 16 vCPUs (Intel Xeon).", "Our DFT code, r²SCAN single point with band energies (40 atoms, 3×3×3 k-mesh, bands at 4 k-points): 33 s on 16 vCPUs (Intel Xeon).", "Our DFT code, r²SCAN DFPT Γ-point phonons, permittivity and Born charges with their ground state (40 atoms, 24 k-points, further k-points of its own for the field's response): 4.6 min on 16 vCPUs (AMD EPYC).", "pydefect, finite-size charge corrections, 88 runs: 1 to 5 s each on 4 vCPUs, summing to 3.7 min.", "Its runs, timed or not, include those on the perfect crystal, and the semilocal search for the defect's structures."]}}